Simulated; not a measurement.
{"property": "XPS core-level shifts at a defect", "host": "wurtzite GaN", "formula": "GaN", "space_group": "P6_3mc", "defect": "Si on a site of Ga next to an interstitial N", "symbol": "Si_Ga–N_i(0)", "charge": 0, "series": ["Core-level shifts of Si in wurtzite GaN", "Core-level shifts of the host's atoms around a guest on a site of Ga next to an interstitial N in wurtzite GaN"], "method": "Every value is calculated by DFT, and not measured, in the plane-wave PAW program VASP 6.6.1. The cell has 156 sites, on a lattice from r²SCAN in our DFT code, with one mean-value k-point, a cutoff of 410 eV, a finer grid for the density than usual and the PAW files Ga_d_GW, N and Si_GW. The start is the lowest state of this charge in an earlier search of many sites, shapes and spins, in r²SCAN and HSE06. Its relaxation is in the meta-GGA r²SCAN, as a closed shell. That state's bonds, charges and core levels are used to choose at most three atoms, within 5.5 Å of the defect. On that structure, r²SCAN, the screened hybrid HSE06 and the GGA PBEsol give each one's binding energy as the difference of two total energies (ΔSCF), without and with a whole core hole. Its electron leaves the cell, the valence electrons relax, and the atoms and the other core electrons are held. The hole has no spin, and there is no spin–orbit coupling. Such an energy holds a constant of the PAW file, so only its shift is given, from a reference in the same supercell. Our own code aligns each cell with the perfect one by its far atoms' core levels, and takes out the potential of a charged defect's images, as Kumagai and Oba's point charges (Phys. Rev. B 89, 195205) in the crystal's calculated static permittivity. Bader charges are from critic2, with the smooth valence density summed in the whole density's basins, so they can differ from all-electron ones. The warm-ups start from neutral atoms' density, which in a charged cell draws a harmless warning from VASP's mixer (BRMIX).", "definitions": "A positive shift is to a higher binding energy. It's that between two peaks of one sample, with one Fermi level, in the limit of few defects. A defect that moves the Fermi level also moves all the peaks together, which isn't counted. A charged defect's own potential is counted, with no screening by free carriers or by a nearby defect of the other sign. The initial-state part is from the Kohn–Sham core level in the ground state, and the screening part is the rest, which is negative where the electrons screen the hole better than at the reference. The final state is the one that an SCF with a closed shell reached, and there are no satellites, widths or intensities. Few atoms lie beside a dilute defect, so a shift doesn't show that its peak could be seen. A small v is a vacancy.", "lab_check": "This method missed its lab check, whose mark was a mean miss of 25%. On 36 shifts of a host's atom with one or two known bonds changed, r²SCAN's mean miss was 0.63 eV, or 56% of the measured shifts' mean size (59% in HSE06 and 52% in PBEsol). Of the 34 that were measured at 0.3 eV or more, it gave 33 the right sign and 1 almost no shift, but it gave the smaller shift of Si–H in silicon the wrong sign. All are lines of O, C, Si, Ge or As, so no metal's line was checked, and none was measured at a lone defect in a bulk crystal. They are of the same bond at a surface, at an interface or in a film, where its strain, screening and charge differ. Our shift was too large in 13 of the 14 where our defect was charged (mostly O–H), and too small in 15 of the 22 where it was neutral. On 6 shifts between two forms of a guest, mostly in heavily doped or implanted samples, r²SCAN's mean miss was 2.55 eV (89%), with every sign right. Most of that miss is from two shifts in SiO₂ between forms of opposite charge, which it made about 2.5 times too large.", "known_error": "In our tests in r²SCAN, a cell about twice as large moved 35 shifts at 16 charged defects by a mean 0.02 eV (1.5% of their mean size) and at most 0.08, and 12 shifts at 6 neutral ones by a mean 0.04 eV (6%) and at most 0.15, at a deep defect in silicon. A cutoff of 600 eV with harder PAW files for the light elements moved 20 shifts by a mean 0.01 eV (0.7%). Like atoms' core levels in the perfect cells differ by up to 0.04 eV, and mostly by under 0.01, so a shift of under 0.1 eV means little. Searching 61 defects again, with three times the random moves, found a lower state at 7 of their 183 stable charges (4%).", "notes": ["In our tests on a few gas molecules, the frozen core of this PAW file for Si made Si 2p shifts about 10% larger than all-electron ΔSCF's in PySCF with bonds to F or Cl, and about 20% with bonds to O."], "lines": [{"line": "Si 2p", "atom": "Si2", "which": "the defect's own Si", "neighbours_in_r²SCAN": "4 N at 1.66 to 1.79 Å", "Bader_charge_in_r²SCAN_e": 3.04, "against": "the line of Si_Ga(+1) in the same crystal", "shift_eV": {"r²SCAN": -1.1, "HSE06": -1.11, "PBEsol": -1.07}, "agreement_between_methods": "The three methods agree on the sign. They span 0.04 eV, or 4% of their mean size.", "parts_in_r²SCAN_eV": {"initial_state": -1.1, "screening": 0.0}, "alignment_and_images_included_in_r²SCAN_eV": -0.29, "reference_sites_in_r²SCAN": [{"neighbours": "4 N at 1.78 to 1.79 Å", "Bader_charge_e": 3.04}]}, {"line": "N 1s", "atom": "N1", "which": "part of the defect itself, on no site of N's own or sharing one", "neighbours_in_r²SCAN": "1 N at 1.44 Å, 1 Si at 1.66 Å and 1 Ga at 1.86 Å", "Bader_charge_in_r²SCAN_e": -1.41, "against": "the line of N in the perfect crystal", "shift_eV": {"r²SCAN": -0.25, "HSE06": -0.3, "PBEsol": -0.22}, "agreement_between_methods": "The three methods agree on the sign. They span 0.08 eV, or 31% of their mean size.", "parts_in_r²SCAN_eV": {"initial_state": -0.77, "screening": 0.52}, "alignment_and_images_included_in_r²SCAN_eV": 0.05, "reference_sites_in_r²SCAN": [{"neighbours": "4 Ga at 1.95 Å", "Bader_charge_e": -1.61}]}, {"line": "Ga 2p", "atom": "Ga8", "which": "of the Ga at and around the defect, the one with the largest initial-state shift, which is on or near a site of its own, 2.7 Å from the nearest part of the defect", "neighbours_in_r²SCAN": "4 N at 1.84 to 1.95 Å", "Bader_charge_in_r²SCAN_e": 1.62, "against": "the line of Ga in the perfect crystal", "shift_eV": {"r²SCAN": -0.47, "HSE06": -0.49, "PBEsol": -0.43}, "agreement_between_methods": "The three methods agree on the sign. They span 0.06 eV, or 13% of their mean size.", "parts_in_r²SCAN_eV": {"initial_state": -0.41, "screening": -0.06}, "alignment_and_images_included_in_r²SCAN_eV": 0.05, "reference_sites_in_r²SCAN": [{"neighbours": "4 N at 1.95 Å", "Bader_charge_e": 1.61}]}], "structure_in_r²SCAN": {"shape": "One Si lies on a 4-fold site of Ga, with 4 N at 1.66 to 1.79 Å. One N lies 0.78 Å from a 4-fold site of N, with 1 N at 1.44 Å, 1 Si at 1.66 Å and 1 Ga at 1.86 Å. Those two atoms are 1.66 Å apart.", "largest_force_eV_per_Å": 0.03, "triplet_above_the_closed_shell_at_this_structure_and_k_point_eV": 2.24, "nearest_and_most_shifted_atoms": {"columns": "atom, x, y and z (Å from the defect's middle), Bader charge (e), and initial-state shift (eV; Ga 2p, N 1s and Si 2p) from its own site in the perfect crystal, or for one of the defect's own atoms from its reference", "rows": ["N1 0.189 -0.109 0.799 -1.41 -0.77", "Si2 -0.189 0.110 -0.798 +3.04 -1.10", "N3 -0.651 0.377 1.866 -1.12 -0.80", "N4 1.263 -0.730 -1.382 -1.84 +0.16", "N5 -1.737 -0.665 -1.262 -1.85 +0.40", "N6 -0.292 1.839 -1.258 -1.85 +0.40", "Ga7 1.471 -0.849 1.930 +1.66 -0.28", "Ga8 -2.069 -0.770 2.103 +1.62 -0.41", "Ga9 -0.364 2.179 2.101 +1.62 -0.40", "N10 1.365 -2.686 1.331 -1.61 -0.16", "N11 3.010 0.159 1.330 -1.61 -0.15", "Ga12 2.885 0.166 -0.615 +1.62 +0.16", "Ga13 1.299 -2.582 -0.613 +1.62 +0.16", "Ga14 1.323 -0.765 -3.314 +1.62 +0.04", "Ga15 -0.286 1.989 -3.243 +1.61 +0.19", "Ga16 -1.866 -0.747 -3.248 +1.61 +0.20", "N17 -0.301 2.108 4.038 -1.62 -0.35", "N18 -1.976 -0.785 4.041 -1.62 -0.35"]}, "references": {"Si_Ga(+1)": "One Si lies on a 4-fold site of Ga, with 4 N at 1.78 to 1.79 Å."}, "primitive_cell_Å": ["3.1839 0.0000 0.0000", "-1.5920 2.7574 0.0000", "0.0000 0.0000 5.1846"], "supercell_matrix": [[3, -1, 1], [-2, -3, 2], [1, -2, -2]], "nearest_image_Å": 12.6}, "run_times": ["r²SCAN relaxation in VASP, with core levels and a triplet's single point, 2 runs (156 to 157 atoms): 995 to 2,048 s each on 16 vCPUs (AMD EPYC, Intel Xeon).", "r²SCAN relaxation of the perfect cell in VASP, with core levels (156 atoms): 701 s on 16 vCPUs (AMD EPYC).", "r²SCAN single point in VASP, and its Bader charges in critic2, 3 runs (156 to 157 atoms): 467 to 705 s each on 16 vCPUs (AMD EPYC, Intel Xeon).", "r²SCAN single points without a core hole and with each, in VASP, from a semilocal warm-up, 4 runs (156 to 157 atoms): 641 to 1,646 s each on 16 vCPUs (AMD EPYC).", "HSE06 single point without a core hole, in VASP, from a semilocal warm-up, 3 runs (156 to 157 atoms): 2,639 to 3,015 s each on 16 vCPUs (AMD EPYC).", "HSE06 single point with a core hole, in VASP, from a semilocal warm-up, 6 runs (156 to 157 atoms): 1,726 to 3,293 s each on 16 vCPUs (AMD EPYC, Intel Xeon).", "PBEsol single points without a core hole and with each, in VASP, from a semilocal warm-up, 4 runs (156 to 157 atoms): 357 to 1,581 s each on 16 vCPUs (AMD EPYC).", "PBEsol single point without a core hole, in VASP, from a semilocal warm-up (156 atoms): 181 s on 16 vCPUs (Intel Xeon)."]}